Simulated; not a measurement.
{"formula": "AuAlSe2", "space_group": "P4_2/m", "property": "lattice thermal conductivity", "of": {"temperature_K": 300}, "method": {"name": "the phonons' Boltzmann equation with three-phonon, four-phonon and isotope scattering, and wave-like tunnelling between branches, on forces from r²SCAN+rVV10", "program": "The DFT code, phono3py 4.13 and FourPhonon 1.3, with our own scripts for the force constants", "known_error": "In our test of r²SCAN near 300 K on 44 crystals that are bonded in three dimensions, it lay typically 13% above single crystals' measured values and 50% above polycrystals', and one in ten was off by a factor of 2."}, "notes": ["The crystal is taken as perfectly ordered, and any mixing of its elements on one kind of site, as in a solid solution, would usually lower the conductivity, and greatly if their masses differ widely.", "The conductivity is a mean over directions, for the perfect lattice as it is at 0 K, whether or not that survives to this temperature.", "The force constants were fitted to the forces in 140 randomly displaced supercells, with Born charges found by perturbation theory with r²SCAN.", "The strongest bonds set the cubic forces' share, which says little of a loosely held atom.", "The carriers' medians are weighted by the heat that each mode carries, and that of the free path needn't be the product of the other two. These medians follow whichever modes still carry the heat, so more scattering can raise them.", "The carriers' speed along a direction is only its part that way, and the figures that name no direction are of the mean.", "Branches are counted from the lowest at each wavevector.", "The phonons' mesh has 1,331 wavevectors, and a listed mode's share of the heat is that of all its equivalent wavevectors together. The modes nearest Γ also stand for the longer waves that the mesh misses, so their shares, and those of the lowest frequencies, depend on the mesh.", "Tunnelling between branches is in the conductivity, and is left out of the shares of the heat and of the medians.", "Wavevectors q are in the reciprocal axes of the conventional cell.", "The values leave out spin–orbit coupling.", "The remaining notes are on the crystal's structure and ground state.", "The gap in r²SCAN+rVV10 is typically 20 to 30% too narrow, by our tests.", "With spin–orbit coupling a gap in r²SCAN+rVV10 is usually too narrow, so it needn't be nearer the real one than the gap without."], "caution": "The crystal's structure or ground state is in some doubt; see the notes after the results.", "values": {"conductivity_W_per_m_K": 2.3, "conductivity_by_axis_W_per_m_K": {"a": 1.4, "b": 1.4, "c": 4.2}, "isotopically_pure_conductivity_W_per_m_K": 2.4, "conductivity_in_100_nm_grains_W_per_m_K": 1.8, "conductivity_by_axis_within_one_100_nm_grain_W_per_m_K": {"a": 1.1, "b": 1.1, "c": 3.1}, "frequency_below_which_heat_is_carried_in_100_nm_grains_cm-1": {"50%": 41, "90%": 189}, "percent_of_heat_by_the_lowest_three_branches_in_100_nm_grains": 49, "lattice_thermal_diffusivity_mm2_per_s": 1.7, "isochoric_heat_capacity_MJ_per_m3_K": 1.4, "heat_carriers": {"median_free_path_nm": 14, "median_speed_km_per_s": 1.5, "median_lifetime_ps": 14, "percent_of_heat_capacity_that_carries_half_the_heat": 4.3}, "heat_carriers_along_the_best_direction": {"median_speed_km_per_s": 2.0, "median_lifetime_ps": 11, "percent_of_heat_capacity_that_carries_half_the_heat": 2.3}, "heat_carriers_along_the_worst_direction": {"median_speed_km_per_s": 0.79, "median_lifetime_ps": 16, "percent_of_heat_capacity_that_carries_half_the_heat": 1.9}, "frequency_below_which_heat_is_carried_cm-1": {"50%": 31, "90%": 148}, "percent_of_heat_by_frequency_cm-1": {"0 to 50": 64, "50 to 100": 13, "100 to 150": 13, "150 to 200": 2, "200 to 250": 0, "250 to 300": 0, "300 to 350": 2, "350 to 400": 4, "over 400": 1}, "percent_of_heat_by_branch": {"1": 17, "2": 20, "3": 23, "4": 2, "5": 1, "6": 1, "7 to 24": 36}, "modes_that_carry_the_most_heat": [{"branch": 3, "at": "q = (1/11, 0, 1/11)", "equivalent_wavevectors": 8, "frequency_cm-1": 17, "speed_km_per_s": 2.8, "lifetime_ps": 71, "percent_of_heat": 4.5}, {"branch": 3, "at": "q = (0, 0, 1/11)", "equivalent_wavevectors": 2, "frequency_cm-1": 16, "speed_km_per_s": 3.1, "lifetime_ps": 170, "percent_of_heat": 3.6}, {"branch": 3, "at": "q = (1/11, 0, 2/11)", "equivalent_wavevectors": 8, "frequency_cm-1": 30, "speed_km_per_s": 2.5, "lifetime_ps": 54, "percent_of_heat": 2.0}, {"branch": 1, "at": "q = (1/11, 0, 0)", "equivalent_wavevectors": 4, "frequency_cm-1": 6, "speed_km_per_s": 1.1, "lifetime_ps": 300, "percent_of_heat": 1.6}, {"branch": 3, "at": "q = (1/11, 1/11, 1/11)", "equivalent_wavevectors": 8, "frequency_cm-1": 19, "speed_km_per_s": 2.3, "lifetime_ps": 35, "percent_of_heat": 1.4}, {"branch": 3, "at": "q = (1/11, 1/11, 2/11)", "equivalent_wavevectors": 8, "frequency_cm-1": 31, "speed_km_per_s": 2.3, "lifetime_ps": 41, "percent_of_heat": 1.3}, {"branch": 2, "at": "q = (1/11, 0, 1/11)", "equivalent_wavevectors": 8, "frequency_cm-1": 10, "speed_km_per_s": 1.5, "lifetime_ps": 50, "percent_of_heat": 0.9}, {"branch": 2, "at": "q = (2/11, 1/11, 1/11)", "equivalent_wavevectors": 8, "frequency_cm-1": 18, "speed_km_per_s": 1.7, "lifetime_ps": 51, "percent_of_heat": 0.9}], "heat_capacity_weighted_anharmonic_linewidth_percent_of_frequency": 1.7, "cubic_forces_at_classical_thermal_displacements_percent_of_harmonic": 21, "four_phonon_percent_of_heat_carrying_phonons_scattering": 10, "tunnelling_percent_of_conductivity": 3}, "structure": {"cell": {"a": 5.921, "c": 6.271}, "sites": [["Au", "2c", 0, 0.5, 0], ["Al", "2e", 0, 0, 0.25], ["Se", "4j", 0.2571, 0.18, 0]], "relaxed_in": "r²SCAN+rVV10", "starting_structure": "a calculated one from the Open Quantum Materials Database"}, "ground_state": {"method": "r²SCAN+rVV10", "program": "dft", "energy_above_hull_meV_per_atom": 66, "magnetic_order": "none"}, "notes_on_the_results": {"notes": ["The conductivity would be 13% higher without four-phonon scattering, and 1% lower in the relaxation-time approximation.", "Our own correction for the longest sound waves, which phono3py's mesh samples poorly, gives 7% of the conductivity.", "The grains' walls are taken to scatter every phonon. The conductivity in grains includes 0.07 W/(m K) of tunnelling, which was calculated again with the walls' scattering added to the modes' widths. The values by axis within one grain include tunnelling.", "By the fitted force constants, the lowest optical mode at Γ is 43 cm⁻¹, moving the atoms mostly perpendicular to c, with 83% of its kinetic energy on Au and 16% on Se; and the lowest mode of the waves that double the cell, at M, is 18 cm⁻¹, moving the atoms mostly perpendicular to c, with 60% of its kinetic energy on Au and 40% on Se. Under 40 cm⁻¹ the fit can be off by tens of cm⁻¹, and can hide a weak instability. A mode can be low because its atoms are heavy, so these shares needn't show which atom is held most loosely.", "A separate calculation of its harmonic spectrum, by frozen waves, found no imaginary mode at its own wavevectors.", "The remaining notes are on the crystal's structure and ground state.", "Another structure of this formula, one built by analogy with a form of AuAlTe₂, in space group Ibam, lies 65 meV per atom below the crystal."]}, "run_times": {"this_property": ["Drawing of randomly displaced supercells: 1 s on 4 vCPUs (AMD EPYC).", "r²SCAN+rVV10 single point, 122 runs: from 5 s (24 atoms, 12 k-points) to 28 s (40 atoms, 18 k-points) on 16 vCPUs (AMD EPYC), summing to 24 min.", "r²SCAN+rVV10 single point, 22 runs: from 17 s (24 atoms, 2×2×2 k-mesh) to 31 s (32 atoms, 6 k-points) on 4 vCPUs (AMD EPYC), summing to 8.1 min.", "r²SCAN DFPT permittivity and Born charges with their ground state (8 atoms, 48 k-points, further k-points of its own for the field's response): 34 s on 4 vCPUs (AMD EPYC).", "phono3py and FourPhonon, phonon Boltzmann transport with three-phonon scattering and randomly sampled four-phonon processes, after a fit of force constants to given forces (8 atoms, 1,331 three-phonon q-points): 2.0 min on 16 vCPUs (AMD EPYC).", "Together these used 7.6 vCPU-hours."]}}